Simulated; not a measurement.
{"formula": "C11H19N4O4P", "space_group": "P-1", "property": "effective masses", "method": {"name": "r²SCAN+rVV10 without spin–orbit coupling or phonons, as the bare bands' conductivity masses, averaged over each edge's carriers at 300 K", "program": "The DFT code and BoltzTraP2 26.3.1"}, "notes": ["A carrier's mass is the harmonic mean over directions.", "The distance to the next band is the least at one k-point, among the states within 0.1 eV of the edge.", "A density-of-states mass gives the effective density of states at 300 K, and can lie under the conductivity mass where a band isn't parabolic.", "Values are capped at 50 mₑ. A heavier mass is only rough, and the interpolation's noise can make it far too light.", "Coordinates of k are in the reciprocal axes of the conventional cell.", "The remaining notes are on the crystal's structure and ground state.", "In a crystal of molecules, the gap in r²SCAN+rVV10 was typically 35 to 45% narrower than by G₀W₀ in our tests."], "caution": "Some of these results are doubtful; see the notes after them.", "structure": {"cell": {"a": 7.536, "b": 10.163, "c": 10.248, "alpha": 115.68, "beta": 104.91, "gamma": 95.8}, "sites": [["C", "2i", 0.02, 0.2779, 0.4414], ["C", "2i", 0.0471, 0.2013, 0.6547], ["C", "2i", 0.0756, 0.5712, 0.2253], ["C", "2i", 0.1086, 0.7387, 0.2915], ["C", "2i", 0.0921, 0.538, 0.8726], ["C", "2i", 0.099, 0.2077, 0.5358], ["C", "2i", 0.1695, 0.1294, 0.7112], ["C", "2i", 0.1836, 0.0952, 0.8393], ["C", "2i", 0.2105, 0.4905, 0.2491], ["C", "2i", 0.2857, 0.5275, 0.9415], ["C", "2i", 0.415, 0.5499, 0.3423], ["H", "2i", 0.0454, 0.0733, 0.8505], ["H", "2i", 0.0404, 0.2261, 0.3305], ["H", "2i", 0.1311, 0.7324, 0.5766], ["H", "2i", 0.1281, 0.7736, 0.2077], ["H", "2i", 0.0894, 0.3981, 0.5002], ["H", "2i", 0.1507, 0.7745, 0.9636], ["H", "2i", 0.2424, 0.7911, 0.3883], ["H", "2i", 0.1888, 0.2038, 0.1698], ["H", "2i", 0.2774, 0.1899, 0.948], ["H", "2i", 0.2405, -0.003, 0.8223], ["H", "2i", 0.2802, 0.4453, 0.983], ["H", "2i", 0.3213, 0.1194, 0.4464], ["H", "2i", 0.3589, 0.4925, 0.8572], ["H", "2i", 0.3697, 0.6369, 0.0373], ["H", "2i", 0.3903, 0.0327, 0.6349], ["H", "2i", 0.4366, 0.6239, 0.4635], ["H", "2i", 0.432, 0.8557, 0.9133], ["H", "2i", 0.483, 0.4578, 0.3321], ["H", "2i", 0.486, 0.6176, 0.3032], ["P", "2i", 0.3961, 0.0587, 0.1899], ["O", "2i", 0.2017, 0.1023, 0.1701], ["O", "2i", 0.3724, 0.9038, 0.0597], ["O", "2i", 0.46, 0.8194, 0.8137], ["O", "2i", 0.4661, 0.0696, 0.3485], ["N", "2i", 0.0523, 0.6721, 0.9018], ["N", "2i", 0.1309, 0.3427, 0.1708], ["N", "2i", 0.2432, 0.141, 0.5221], ["N", "2i", 0.287, 0.0953, 0.6292]], "relaxed_in": "r²SCAN+rVV10", "starting_structure": "a measured one from the Crystallography Open Database"}, "values": {"electron_mass_mₑ": 25, "electron_masses_by_direction_mₑ": {"at 6° from b": 10, "at 12° from a": "over 50", "at 4° from the normal to the ab plane": "over 50"}, "electron_density_of_states_mass_mₑ": 14, "effective_density_of_conduction_states_at_300_K_per_cm3": 1.2e+21, "conduction_bottom_at": "zone-boundary point k = (0.5, 0, 0)", "distance_to_the_next_conduction_band_eV": 0.0, "hole_mass_mₑ": "over 50", "hole_masses_by_direction_mₑ": {"at 14° from the normal to the ab plane": 28, "at 18° from b": "over 50", "at 18° from the normal to the bc plane": "over 50"}, "hole_density_of_states_mass_mₑ": 13, "effective_density_of_valence_states_at_300_K_per_cm3": 1.2e+21, "valence_top_at": "zone-boundary point k = (0.5, 0.5, −0.5)", "distance_to_the_next_valence_band_eV": 0.22}, "ground_state": {"method": "r²SCAN+rVV10", "program": "dft", "energy_above_hull_meV_per_atom": 145, "magnetic_order": "none"}, "notes_on_the_results": {"notes": ["Electrons, whose edge lies at the zone-boundary point k = (0.5, 0, 0): 10.2 mₑ at 6° from b, 56 at 12° from a and 190 at 4° from the normal to the ab plane, with a harmonic mean of 24.8. Their density-of-states mass, with all bands and valleys, is 13.5 mₑ. At the edge's own wavevector, the next band lies 0.12 eV higher. Among the states within 0.1 eV of the edge, that vertical distance falls to zero.", "Holes, whose edge lies at the zone-boundary point k = (0.5, 0.5, −0.5): 27.9 mₑ at 14° from the normal to the ab plane, 70 at 18° from b and 250 at 18° from the normal to the bc plane, with a harmonic mean of 55. Their density-of-states mass, with all bands and valleys, is 13.0 mₑ. At the edge's own wavevector, the next band lies 0.33 eV lower. Among the states within 0.1 eV of the edge, that vertical distance falls to about 0.22 eV.", "HSE06 puts the conduction bottom at zone-boundary point k = (0.5, 0, −0.5), so the electrons' masses may differ from these.", "The remaining notes are on the crystal's structure and ground state.", "Its volume ends 6% smaller than in the measured structure from which it began. The calculation leaves out thermal and zero-point expansion."], "on_the_method": {"known_error": "We have no test on crystals of molecules or on bands as narrow as its electrons' and holes', whose masses depend strongly on the functional, and whose real carriers often hop as small polarons."}}, "run_times": {"this_property": ["r²SCAN+rVV10 single point with band energies, 5 runs (78 atoms, 18 k-points): from 18 s (bands at 1 k-point) to 2.9 min (bands at 320 k-points) on 16 vCPUs (Intel Xeon), summing to 7.2 min.", "BoltzTraP2, band interpolation and Boltzmann transport (78 atoms, 5 bands, 175 irreducible k-points): 2 s on 4 vCPUs (AMD EPYC).", "Together these used 1.9 vCPU-hours."]}}